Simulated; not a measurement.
{"formula": "Mg2NbN3", "space_group": "C2/c", "property": "point defect", "of": {"defect": "Pr on Mg's site"}, "method": {"name": "HSE06 supercell at one k-point, with the atoms held where r²SCAN left them after a search in PBEsol, and corrected for its size, with the 4f electrons of Pr held in the core, as many as Pr³⁺ has", "program": "VASP 6.6.1, with our DFT code for the band gap and the permittivities, and pydefect 0.10.1 for the correction", "known_error": "This sort of defect wasn't checked systematically, but donors' levels deeper than 0.1 eV were 0.3 eV from measured ones on average, and anion vacancies' 0.5 eV; any level at which the 4f shell of Pr gains or loses an electron is missing, and so is any charge that needs one."}, "notes": ["Charges from +1 to −1 were calculated, in a supercell of 72 atoms whose images lie 9.5 Å apart. There, at one mean-value k-point, away from Γ, VASP relaxed ten defect structures with PBEsol, and then, with r²SCAN, the best at each charge that the defect held. A relaxation stops, often at its first step in the second functional, once it is predicted to gain under 4 meV more in the first or 8 meV in the second, and that gain is counted. One that runs out of steps may have up to 50 meV left. The size correction (after Kumagai and Oba) uses a static permittivity of 11 to 76 by axis.", "Only the nearest neighbours are listed, so longer bonds may be left out.", "The remaining notes are on the crystal's structure and ground state.", "The gap in r²SCAN is typically 20 to 30% too narrow, by our tests."], "caution": "Some of these results are doubtful; see the notes after them.", "structure": {"cell": {"a": 9.485, "b": 6.153, "c": 5.7, "beta": 117.83}, "sites": [["Mg", "8f", 0.1649, 0.0806, 0.0772], ["Nb", "4e", 0, 0.4106, 0.25], ["N", "4e", 0, 0.0995, 0.25], ["N", "8f", 0.1563, 0.4303, 0.0736]], "relaxed_in": "r²SCAN", "starting_structure": "a calculated one from the Materials Project"}, "values": {"host_band_gap_eV": 2.31, "stable_charges": [1, 0], "further_charges_may_be_stable": true, "transition_levels": [{"charges": "+1/0", "above_valence_band_eV": 2.07, "below_conduction_band_eV": 0.23}]}, "ground_state": {"method": "r²SCAN", "program": "our DFT code", "energy_above_hull_meV_per_atom": 0, "magnetic_order": "none"}, "notes_on_the_results": {"notes": ["VASP then ran HSE06 on two of the defect's structures and on the perfect cell, with the atoms held. Those are the states that were stable in r²SCAN or might become so, and the hybrid hasn't tested any other charge. The valence-band top is the perfect cell's highest level, moved by r²SCAN's step from its k-point to the true top, and the gap of 2.3 eV is HSE06's by our DFT code.", "As the Fermi level rises through the gap, the defect's charge goes from +1 to 0. (+1/0) lies 2.07 eV above the valence-band top and 0.23 eV below the conduction-band bottom. No negative state was found to be stable in the gap (but no starting structure put a second electron into the first one's distortion).", "Counting from the valence-band top, the study from r²SCAN's energies, in the same gap, has (+1/0) at 2.05 eV. That study's energy at a charge of 0 isn't plain r²SCAN's, whose self-interaction tends to spread a carrier. The trapped electron's energy is taken from its orbital, as calculated in the same structure without that carrier. Not all of that study's levels are settled.", "At a charge of +1, it has 5 N at 2.31 to 2.35 Å, where Mg had 5 N at 2.10 to 2.23 Å. At a charge of 0, with one unpaired electron and 50% of the atoms' spin on one Nb, it has 5 N at 2.32 to 2.37 Å, where Mg had 5 N at 2.10 to 2.23 Å.", "At a charge of 0, HSE06 leaves a force of 0.8 eV/Å, net of any in the perfect cell, on an atom, so that state might gain up to some tenths of an eV by relaxing.", "The 4f electrons of Pr are held in the core, so any band edge, level or trapping that they would bring is left out. At a charge of −1 the extra electrons spread widely from each of the search's usual starting structures that settled in PBEsol, whose conduction band lies too low. So four distorted starting structures were relaxed again at a k-point where that band lies 0.45 eV higher. None gave a settled structure with those electrons localised in the gap. A DX centre isn't ruled out."]}, "run_times": {"this_property": ["Our DFT code, r²SCAN single point (12 atoms, 60 k-points): 6 s on 4 vCPUs (Intel Xeon 6975P-C).", "Our DFT code, HSE06 single point with band energies (12 atoms, 60 k-points, bands at 5 k-points): 46 s on 16 vCPUs (AMD EPYC).", "Our DFT code, r²SCAN single point with band energies (12 atoms, 5×5×5 k-mesh, bands at 4 k-points): 9 s on 4 vCPUs (AMD EPYC).", "Our DFT code, r²SCAN DFPT Γ-point phonons, permittivity and Born charges with their ground state (12 atoms, 105 k-points, further k-points of its own for the field's response): 44 s on 16 vCPUs (Intel Xeon).", "pydefect, finite-size charge corrections, 13 runs: 2 to 4 s each on 4 vCPUs (AMD EPYC), summing to 39 s.", "Its runs, timed or not, include those on the perfect crystal, and the semilocal search for the defect's structures."]}}